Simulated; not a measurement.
{"formula": "LaNi3Al2", "space_group": "P6/mmm", "property": "electric field gradients and quadrupole couplings", "method": {"name": "r²SCAN", "program": "dft", "known_error": "In our tests on 74 crystals, 83 quadrupole couplings of various elements lay typically 10% from the measured ones, and within 25% four times in five, though small ones can be far off."}, "notes": ["The gradients are for atoms at rest. Vzz is the tensor's principal value of largest size. A coupling is the size of eQVzz/h, for the isotope's tabulated quadrupole moment Q (Stone, IAEA, INDC(NDS)-0833, 2021)."], "caution": "Some of these results are doubtful; see the notes after them.", "values": {"sites": {"La": {"Vzz_1e21_V_per_m2": 4.25, "asymmetry": 0.0, "isotope": "139La", "quadrupole_coupling_size_MHz": 21.2, "highest_NQR_line_MHz": 4.54}, "Ni": {"Vzz_1e21_V_per_m2": null}, "Al": {"Vzz_1e21_V_per_m2": -2.3, "asymmetry": 0.0, "Vzz_axis": "along c", "isotope": "27Al", "quadrupole_coupling_size_MHz": 8.16, "highest_NQR_line_MHz": 2.45}}}, "structure": {"cell": {"a": 5.357, "c": 3.775}, "sites": [["La", "1a", 0, 0, 0], ["Ni", "3g", 0.5, 0, 0.5], ["Al", "2c", "1/3", "2/3", 0]], "relaxed_in": "r²SCAN", "starting_structure": "a calculated one from the Alexandria database"}, "ground_state": {"method": "r²SCAN", "program": "dft", "energy_above_hull_meV_per_atom": 47, "magnetic_order": "none"}, "notes_on_the_results": {"notes": ["In 10²¹ V/m², Vzz comes out as +0.27 (asymmetry 0.86) at Ni. That isn't given as a value, since it changes much with the k-points.", "By Löwdin's projections, Al's p orbital along the axis of Vzz holds 0.90 electrons, and the two across it 0.76 each on average. These counts move charge from anions to cations, so they compare only between sites with like neighbours, and to about 0.03 electron. In our tests an imbalance of under 0.2 electron followed the gradient poorly.", "At La, a coarser mesh of k-points may change the gradient by up to a quarter, or by 0.04 × 10²¹ V/m² where it is small.", "Where the asymmetry is near 1, Vzz's sign and axis say little."]}, "run_times": {"this_property": ["r²SCAN single point with electric field gradients, 2 runs (6 atoms): 14 s (2,448 k-points) and 25 s (4,950 k-points) on 4 vCPUs (AMD EPYC).", "r²SCAN single point (6 atoms, 1,053 k-points): 11 s on 4 vCPUs (AMD EPYC).", "Together these used 3.3 vCPU-minutes."]}}